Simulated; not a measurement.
{"formula": "RbAuSe", "space_group": "Cmcm", "property": "electronic permittivity and Born charges", "method": {"name": "HSE06 perturbation theory, with the ions held, on the structure from r²SCAN+rVV10", "program": "dft", "known_error": "In our tests of HSE06 on 19 crystals without moments, the electronic permittivity was typically 2% from the measured one, and at worst 35% too low."}, "notes": ["The indices and the reflectance, at normal incidence, hold well below the gap and above the vibrations, and the polarisability is by Clausius and Mossotti's relation. A single permittivity is a mean over directions, and the single index and the reflectance follow from the mean electronic permittivity. The principal indices are listed lowest first, and the birefringence is their spread.", "Tensors have x along a and y in the plane of a and b, and a Born tensor is that of the atom at its site's listed position, with a row for each direction of the field.", "The structure's stability wasn't tested in HSE06.", "The values leave out spin–orbit coupling.", "The remaining notes are on the crystal's structure and ground state.", "The gap in r²SCAN+rVV10 is typically 20 to 30% too narrow, by our tests.", "With spin–orbit coupling a gap in r²SCAN+rVV10 is usually too narrow, so it needn't be nearer the real one than the gap without."], "values": {"electronic_permittivity": 4.4, "refractive_index": 2.1, "principal_refractive_indices": [1.861, 2.087, 2.32], "birefringence": 0.458, "reflectance_below_the_gap": 0.126, "electronic_polarisability_Å3_per_formula_unit": 11.9, "electronic_permittivity_tensor": [[3.46, 0, 0], [0, 4.36, 0], [0, 0, 5.38]], "born_charges_e": [{"site": "Rb", "mean": 1.28, "tensor": [[1.32, 0, 0], [0, 1.33, 0], [0, 0, 1.19]]}, {"site": "Au", "mean": 0.16, "tensor": [[-0.52, 0, 0], [0, 0.34, -0.66], [0, -1.14, 0.65]]}, {"site": "Se", "mean": -1.43, "tensor": [[-0.8, 0, 0], [0, -1.66, 0], [0, 0, -1.84]]}]}, "structure": {"cell": {"a": 6.719, "b": 8.348, "c": 6.688}, "sites": [["Rb", "4c", 0, 0.3686, 0.25], ["Au", "4a", 0, 0, 0], ["Se", "4c", 0, 0.788, 0.25]], "relaxed_in": "r²SCAN+rVV10", "starting_structure": "a measured one from the Crystallography Open Database"}, "ground_state": {"method": "r²SCAN+rVV10", "program": "dft", "energy_above_hull_meV_per_atom": 0, "magnetic_order": "none"}, "run_times": {"this_property": ["HSE06 single point (6 atoms, 32 k-points): 10 s on 16 vCPUs (AMD EPYC).", "HSE06 DFPT permittivity and Born charges with their ground state (6 atoms, 32 k-points, further k-points of its own for the field's response): 49 s on 16 vCPUs (AMD EPYC).", "Together these used 16 vCPU-minutes."]}}